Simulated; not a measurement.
{"formula": "La3Fe2Si2N3", "space_group": "I4/mmm", "property": "orbital make-up of the electronic states", "method": {"name": "r²SCAN, with Löwdin's projections of the states", "program": "our DFT code", "known_error": "In our tests on 61 crystals, our DFT code and VASP agreed within 0.05 eV on a centre and 1 point on a share nine times in ten, but another choice of orbitals often changes a share by 10 to 60% of itself, and typically moves a centre by 0.1 eV, or by 0.3 for an early metal's d and 0.7 for a metal's p."}, "notes": ["Our DFT code projects the states on free atoms' orbitals, made orthogonal by Löwdin's method, and our own script averages over energy, so counts and shares are approximate.", "A shell's centre is the mean energy of the middle 80% of its filled states, over all its element's atoms, and its marks are the means around their 10% and 90% points. Its count includes its share of the bonds, so a formally empty shell has one too.", "What a shell has below the lowest energy that is counted, as in the 2s bands of N, O and F, is left out, so its count can be short.", "Energies are from the Fermi level, and states are counted down to −12 eV. A shell may have gaps between its marks, so its centre is a mean and needn't be a level. Weight in a distant band can pull a mark far out, and the centre too.", "Densities of states are of both spins, and are converged to about 5%, except beside narrow peaks and in dips. Those at the Fermi level are averaged over about 0.1 eV, so beside a steep edge they take in its tail.", "The rest of the states lies in shells that aren't named, such as most elements' outer s, or in no orbital, as between the atoms. Most metals' empty p shells aren't projected on, so their neighbours' counts and shares take in part of that weight.", "The d shell of La is wide enough to take in part of the neighbours' states, so its weight in the filled states and at the Fermi level can be too high.", "The f shell of La is empty in the free atom, so its count is mixed in from other states, and its weight in the filled states and at the Fermi level depends much on the projection.", "The remaining notes are on the crystal's structure and ground state.", "r²SCAN can give a metal moments that are too large, or that the real one lacks, and can choose the wrong order."], "caution": "The crystal's structure or ground state is in some doubt; see the notes after the results.", "values": {"filled_shells": {"La 5d": {"electrons_per_atom": 1.6, "centre_eV": -2.84, "lower_mark_eV": -5.7, "upper_mark_eV": -0.9}, "La 4f": {"electrons_per_atom": 0.2, "centre_eV": -2.28, "lower_mark_eV": -4.7, "upper_mark_eV": -0.7}, "Fe 3d": {"electrons_per_atom": 6.8, "centre_eV": -2.51, "lower_mark_eV": -4.4, "upper_mark_eV": -0.9}, "Si 3p": {"electrons_per_atom": 2.6, "centre_eV": -3.61, "lower_mark_eV": -6.0, "upper_mark_eV": -1.1}, "N 2p": {"electrons_per_atom": 4.0, "centre_eV": -3.09, "lower_mark_eV": -5.1, "upper_mark_eV": -1.5}}, "states_at_the_fermi_level_per_eV_per_atom": 0.24, "mean_states_per_eV_per_atom_in_ranges_from_the_fermi_level": {"−1.5 to 0 eV": 0.46, "−0.3 to 0 eV": 0.25, "0 to 0.3 eV": 0.24, "0 to 1.5 eV": 0.45}, "shares_at_the_fermi_level_percent": {"Fe 3d": 38, "La 5d": 29, "Si 3p": 16, "N 2p": 6, "La 4f": 4, "the rest": 6}, "states_at_the_fermi_level_per_eV_per_atom_of_its_element": {"La 5d": 0.24, "La 4f": 0.037, "Fe 3d": 0.46, "Si 3p": 0.2, "N 2p": 0.052}}, "structure": {"cell": {"a": 3.786, "c": 22.622}, "sites": [["La", "2a", 0, 0, 0], ["La", "4e", 0, 0, 0.383], ["Fe", "4d", 0, 0.5, 0.25], ["Si", "4e", 0, 0, 0.1885], ["N", "2b", 0, 0, 0.5], ["N", "4e", 0, 0, 0.1104]], "relaxed_in": "r²SCAN", "starting_structure": "a calculated one from the Open Quantum Materials Database"}, "ground_state": {"method": "r²SCAN", "program": "our DFT code", "energy_above_hull_meV_per_atom": 0, "magnetic_order": "ferromagnetic", "kind_of_order_is_decided_in_this_method": false}, "notes_on_the_results": {"notes": ["Within 1.5 eV of the Fermi level the density of states, per eV and atom and averaged over about 0.1 eV, is highest (0.77) at −1.45 eV. Within 1.5 eV of the Fermi level it is lowest (0.23) at −0.30 eV.", "The remaining notes are on the crystal's structure and ground state.", "The magnetic order is undecided, since the lowest states are too close to rank with confidence."]}, "run_times": {"this_property": ["Our DFT code, r²SCAN single point with density of states (10 atoms, 10×10×10 k-mesh, 18×18×18 k-mesh for the density of states, spin-polarised): 77 s on 16 vCPUs (AMD EPYC)."]}}